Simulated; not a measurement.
{"series": "on several surfaces: first Hf(NEtMe)₄ binds at X–H and loses NEtMe as HNEtMe; and in this step the grafted group's NEtMe gives a hydrogen to the central atom and leaves", "what_changes": "the surface", "about": "These values are gathered from the members' own records, and the series may have further members that aren't given here. A pair of members is compared in the methods that have both. The methods disagree on it if two put it in opposite orders, each by more than any stated margin, and it's otherwise too close to tell if one is within that margin. Signs are counted likewise. A percentage is null where the mean size is within the margin. Agreement between methods doesn't show that they're right.", "quantities": [{"quantity": "the barrier from the lowest earlier minimum on the surface to the saddle, in eV", "methods_and_checks": ["Plane-wave PAW DFT on slabs in the DFT code, with no zero-point terms. A learned potential proposed the structures, r²SCAN+rVV10 converged them, and any other method is a single point on those. This sort of step hasn't been checked against measurements. Where 17 of our saddles' energies from the gas were set against experiments, mostly for small molecules on silicon and metals, r²SCAN+rVV10 was off by 0.38 eV on average (70% of their mean size), and too low in 16. On the same structures the error was 0.30 eV (55%) in rev-vdW-DF2, 0.28 eV (51%) in RPBE. RPBE has no dispersion term, so can put a state that dispersion binds, as it does a large adsorbed molecule, far too high. The methods' agreement is therefore also counted without it."], "members": [{"member": "hydroxylated monoclinic HfO₂(-111), with 2.3 terminal OH and 2.3 bridging OH per nm²", "r²SCAN+rVV10": 2.04, "HSE06-D3(BJ)": 2.13, "rev-vdW-DF2": 1.95, "RPBE": 2.1, "ωB97M-V": 2.05}, {"member": "α-cristobalite SiO₂(101) with 4.9 single silanols per nm²", "note": "Its own record lists a doubt. Its saddle is very loose, or another motion's.", "r²SCAN+rVV10": 1.67, "HSE06-D3(BJ)": 1.77, "rev-vdW-DF2": 1.59, "RPBE": 1.61, "ωB97M-V": 1.68}], "agreement": {"margin": 0.03, "all methods but RPBE": {"on_each_member's_sign": {"agree": 2, "disagree": 0}, "on_each_pair's_order": {"agree": 1, "disagree": 0}}, "all methods": {"on_each_member's_sign": {"agree": 2, "disagree": 0}, "on_each_pair's_order": {"agree": 1, "disagree": 0}}, "HSE06-D3(BJ) against r²SCAN+rVV10": {"on_each_member's_sign": {"agree": 2, "disagree": 0}, "on_each_pair's_order": {"agree": 1, "disagree": 0}, "mean_difference": 0.095, "mean_absolute_difference_as_percent_of_the_mean_size": 5.1, "mean_absolute_difference_in_changes_between_members_as_percent_of_their_mean_size": 2.7}, "rev-vdW-DF2 against r²SCAN+rVV10": {"on_each_member's_sign": {"agree": 2, "disagree": 0}, "on_each_pair's_order": {"agree": 1, "disagree": 0}, "mean_difference": -0.085, "mean_absolute_difference_as_percent_of_the_mean_size": 4.6, "mean_absolute_difference_in_changes_between_members_as_percent_of_their_mean_size": 2.7}, "ωB97M-V against r²SCAN+rVV10": {"on_each_member's_sign": {"agree": 2, "disagree": 0}, "on_each_pair's_order": {"agree": 1, "disagree": 0}, "mean_difference": 0.01, "mean_absolute_difference_as_percent_of_the_mean_size": 0.5, "mean_absolute_difference_in_changes_between_members_as_percent_of_their_mean_size": 0.0}, "RPBE against r²SCAN+rVV10": {"on_each_member's_sign": {"agree": 2, "disagree": 0}, "on_each_pair's_order": {"agree": 1, "disagree": 0}, "mean_difference": 0.0, "mean_absolute_difference_as_percent_of_the_mean_size": 3.2, "mean_absolute_difference_in_changes_between_members_as_percent_of_their_mean_size": 32.4}}}, {"quantity": "the largest rise on the whole way from the reactants to the products, any desorption included, in eV", "methods_and_checks": ["Plane-wave PAW DFT on slabs in the DFT code, with no zero-point terms. A learned potential proposed the structures, r²SCAN+rVV10 converged them, and any other method is a single point on those. This sort of step hasn't been checked against measurements. Where 17 of our saddles' energies from the gas were set against experiments, mostly for small molecules on silicon and metals, r²SCAN+rVV10 was off by 0.38 eV on average (70% of their mean size), and too low in 16. On the same structures the error was 0.30 eV (55%) in rev-vdW-DF2, 0.28 eV (51%) in RPBE. RPBE has no dispersion term, so can put a state that dispersion binds, as it does a large adsorbed molecule, far too high. The methods' agreement is therefore also counted without it."], "members": [{"member": "hydroxylated monoclinic HfO₂(-111), with 2.3 terminal OH and 2.3 bridging OH per nm²", "r²SCAN+rVV10": 2.24, "HSE06-D3(BJ)": 2.25, "rev-vdW-DF2": 2.08, "RPBE": 2.1, "ωB97M-V": 2.17}, {"member": "α-cristobalite SiO₂(101) with 4.9 single silanols per nm²", "note": "Its own record lists a doubt.", "r²SCAN+rVV10": 2.3, "HSE06-D3(BJ)": 2.24, "rev-vdW-DF2": 2.09, "RPBE": 1.61, "ωB97M-V": 2.24}], "agreement": {"margin": 0.03, "all methods but RPBE": {"on_each_member's_sign": {"agree": 2, "disagree": 0}, "on_each_pair's_order": {"agree": 0, "disagree": 0, "too_close_to_tell": 1}}, "all methods": {"on_each_member's_sign": {"agree": 2, "disagree": 0}, "on_each_pair's_order": {"agree": 0, "disagree": 1}}, "HSE06-D3(BJ) against r²SCAN+rVV10": {"on_each_member's_sign": {"agree": 2, "disagree": 0}, "on_each_pair's_order": {"agree": 0, "disagree": 0, "too_close_to_tell": 1}, "mean_difference": -0.025, "mean_absolute_difference_as_percent_of_the_mean_size": 1.5, "mean_absolute_difference_in_changes_between_members_as_percent_of_their_mean_size": 116.7}, "rev-vdW-DF2 against r²SCAN+rVV10": {"on_each_member's_sign": {"agree": 2, "disagree": 0}, "on_each_pair's_order": {"agree": 0, "disagree": 0, "too_close_to_tell": 1}, "mean_difference": -0.185, "mean_absolute_difference_as_percent_of_the_mean_size": 8.1, "mean_absolute_difference_in_changes_between_members_as_percent_of_their_mean_size": 83.3}, "ωB97M-V against r²SCAN+rVV10": {"on_each_member's_sign": {"agree": 2, "disagree": 0}, "on_each_pair's_order": {"agree": 1, "disagree": 0}, "mean_difference": -0.065, "mean_absolute_difference_as_percent_of_the_mean_size": 2.9, "mean_absolute_difference_in_changes_between_members_as_percent_of_their_mean_size": 16.7}, "RPBE against r²SCAN+rVV10": {"on_each_member's_sign": {"agree": 2, "disagree": 0}, "on_each_pair's_order": {"agree": 0, "disagree": 1}, "mean_difference": -0.415, "mean_absolute_difference_as_percent_of_the_mean_size": 18.3, "mean_absolute_difference_in_changes_between_members_as_percent_of_their_mean_size": 916.7}}}, {"quantity": "the reaction energy, in eV", "methods_and_checks": ["Plane-wave PAW DFT on slabs in the DFT code, with no zero-point terms. A learned potential proposed the structures, r²SCAN+rVV10 converged them, and any other method is a single point on those. This sort of step hasn't been checked against measurements. Where 17 of our saddles' energies from the gas were set against experiments, mostly for small molecules on silicon and metals, r²SCAN+rVV10 was off by 0.38 eV on average (70% of their mean size), and too low in 16. On the same structures the error was 0.30 eV (55%) in rev-vdW-DF2, 0.28 eV (51%) in RPBE. RPBE has no dispersion term, so can put a state that dispersion binds, as it does a large adsorbed molecule, far too high. The methods' agreement is therefore also counted without it."], "members": [{"member": "hydroxylated monoclinic HfO₂(-111), with 2.3 terminal OH and 2.3 bridging OH per nm²", "r²SCAN+rVV10": 1.97, "HSE06-D3(BJ)": 1.96, "rev-vdW-DF2": 1.72, "RPBE": 0.45, "ωB97M-V": 2.02}, {"member": "α-cristobalite SiO₂(101) with 4.9 single silanols per nm²", "note": "Its own record lists a doubt.", "r²SCAN+rVV10": 2.14, "HSE06-D3(BJ)": 2.11, "rev-vdW-DF2": 1.94, "RPBE": 0.96, "ωB97M-V": 2.12}], "agreement": {"margin": 0.03, "all methods but RPBE": {"on_each_member's_sign": {"agree": 2, "disagree": 0}, "on_each_pair's_order": {"agree": 1, "disagree": 0}}, "all methods": {"on_each_member's_sign": {"agree": 2, "disagree": 0}, "on_each_pair's_order": {"agree": 1, "disagree": 0}}, "HSE06-D3(BJ) against r²SCAN+rVV10": {"on_each_member's_sign": {"agree": 2, "disagree": 0}, "on_each_pair's_order": {"agree": 1, "disagree": 0}, "mean_difference": -0.02, "mean_absolute_difference_as_percent_of_the_mean_size": 1.0, "mean_absolute_difference_in_changes_between_members_as_percent_of_their_mean_size": 11.8}, "rev-vdW-DF2 against r²SCAN+rVV10": {"on_each_member's_sign": {"agree": 2, "disagree": 0}, "on_each_pair's_order": {"agree": 1, "disagree": 0}, "mean_difference": -0.225, "mean_absolute_difference_as_percent_of_the_mean_size": 10.9, "mean_absolute_difference_in_changes_between_members_as_percent_of_their_mean_size": 29.4}, "ωB97M-V against r²SCAN+rVV10": {"on_each_member's_sign": {"agree": 2, "disagree": 0}, "on_each_pair's_order": {"agree": 1, "disagree": 0}, "mean_difference": 0.015, "mean_absolute_difference_as_percent_of_the_mean_size": 1.7, "mean_absolute_difference_in_changes_between_members_as_percent_of_their_mean_size": 41.2}, "RPBE against r²SCAN+rVV10": {"on_each_member's_sign": {"agree": 2, "disagree": 0}, "on_each_pair's_order": {"agree": 1, "disagree": 0}, "mean_difference": -1.35, "mean_absolute_difference_as_percent_of_the_mean_size": 65.7, "mean_absolute_difference_in_changes_between_members_as_percent_of_their_mean_size": 200.0}}}]}